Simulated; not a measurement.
{"formula": "CmZr2F12", "space_group": "C2/m", "property": "magnetic ground state among collinear orders", "method": {"name": "r²SCAN", "program": "dft", "known_error": "On compounds of Ce, Yb and the actinides in our tests, it told rightly whether a magnet has a net moment or is an antiferromagnet in 29 of 41, and gave moments to 30 of 43 that have no magnetic order."}, "notes": ["The moments are spins alone, and a site's is that within a sphere whose radius is about 0.4 of its atom's shortest bond.", "A label such as F1 counts that element's sites, in the structure's order.", "The values with spin–orbit coupling rest on a further run, with no atom moved and the spins started along c. All the others leave it out.", "The polarisation is averaged over about 0.1 eV.", "Nearly all the compounds of Cm from which the hull is built are copies of like elements' compounds, so a missing competing phase is likelier than usual.", "A partly filled 5f shell has several states in r²SCAN, and a calculation can end in one that is up to 0.1 eV per atom above the lowest, with another gap and another ranking of the magnetic orders.", "The moments on curium are the spins alone, without the orbital moment, which opposes the spin and is usually as large or larger. The real moments on curium, and their order, may be quite different, or they may vanish.", "r²SCAN can choose the wrong magnetic order in a metal."], "caution": "Some of these results are doubtful; see the notes after them.", "structure": {"cell": {"a": 12.504, "b": 10.318, "c": 7.84, "beta": 128.34}, "sites": [["Cm", "4g", 0, 0.2214, 0], ["Zr", "4i", 0.1902, 0, 0.5692], ["Zr", "4i", 0.3499, 0, 0.2218], ["F", "2a", 0, 0, 0], ["F", "2c", 0, 0, 0.5], ["F", "4h", 0, 0.3846, 0.5], ["F", "4i", 0.2234, 0, 0.861], ["F", "4i", 0.2924, 0, 0.4333], ["F", "8j", 0.0644, 0.3713, 0.8661], ["F", "8j", 0.0797, 0.139, 0.3299], ["F", "8j", 0.1818, 0.3472, 0.2779], ["F", "8j", 0.2083, 0.1446, 0.1086]], "relaxed_in": "r²SCAN", "starting_structure": "a guess, made by putting other elements into another crystal's structure, with its cell estimated from like compounds, by learned potentials and a fit to DFT's volumes"}, "values": {"magnetic_order": "ferromagnetic", "kind_of_order_is_decided_in_this_method": true, "net_moment_μB_per_formula_unit": 6.0, "magnetisation_T": 0.35, "site_moments_μB": {"Cm": 5.82, "F1": -0.09, "F3": -0.04}, "spin_polarisation_at_fermi_level_percent": 100, "whole_band_gap_of_the_insulating_spin_eV": 3.7, "with_spin_orbit": {"sizes_of_spin_moments_μB": {"Cm": 5.52}, "net_spin_moment_μB_per_formula_unit": 5.79}, "without_it_on_the_same_k_points": {"sizes_of_spin_moments_μB": {"Cm": 5.82}, "net_spin_moment_μB_per_formula_unit": 6.0}, "list_of_orders": [{"order": "parallel spins", "energy_meV_per_magnetic_atom": 0}, {"order": "spins opposed in none of the Cm–Cm pairs at 4.57 Å, none at 5.75 Å, all at 6.28 Å and none at 6.33 Å", "energy_meV_per_magnetic_atom": 6.6}, {"order": "spins opposed in none of the Cm–Cm pairs at 4.57 Å, none at 5.75 Å, all at 6.28 Å and all at 6.33 Å", "energy_meV_per_magnetic_atom": 8.5}, {"order": "spins opposed in none of the Cm–Cm pairs at 4.57 Å, all at 5.75 Å, half at 6.28 Å and half at 6.33 Å", "energy_meV_per_magnetic_atom": 8.5}, {"order": "spins opposed in all of the Cm–Cm pairs at 4.57 Å, all at 5.75 Å, all at 6.28 Å and all at 6.33 Å", "energy_meV_per_magnetic_atom": 24}]}, "ground_state": {"method": "r²SCAN", "program": "dft", "energy_above_hull_meV_per_atom": 15}, "notes_on_the_results": {"notes": ["By their coarse meshes of k-points, the list's energies can be several meV off.", "The pairs that F bridges at over 140° are Cm–F–Cm at 4.57 Å (180°).", "This is the lowest state found from 12 collinear starts. The list's distances and energies, per Cm, are from rougher runs with fewer k-points, on the structure relaxed from parallel spins. With the full k-points, and relaxed only where that promised a gain, the best other state lies 6.5 meV per Cm higher. The list leaves out further states, from +9.2 up.", "The ground state's Fermi level lies about 0.3 eV below a gap of about 3.1 eV, with 2 holes between them for every 30 atoms. It is a half-metal, with its gap in the minority spin. r²SCAN puts the filled 5f levels of curium too high and the empty ones too low, which can close a gap, and then makes its magnetic order and spin polarisation unreliable. Such salts are usually insulators, so the real crystal may well have a gap."]}}